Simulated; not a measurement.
{"formula": "Rb3La3PuSe8", "space_group": "R-3m", "property": "orbital make-up of the electronic states", "method": {"name": "r²SCAN+rVV10, with Löwdin's projections of the states", "program": "our DFT code", "known_error": "In our tests on 61 crystals, our DFT code and VASP agreed within 0.05 eV on a centre and 1 point on a share nine times in ten, but another choice of orbitals often changes a share by 10 to 60% of itself, and typically moves a centre by 0.1 eV, or by 0.3 for an early metal's d and 0.7 for a metal's p."}, "notes": ["Our DFT code projects the states on free atoms' orbitals, made orthogonal by Löwdin's method, and our own script averages over energy, so counts and shares are approximate.", "A shell's centre is the mean energy of the middle 80% of its filled states, over all its element's atoms, and its marks are the means around their 10% and 90% points. Its count includes its share of the bonds, so a formally empty shell has one too.", "Energies are from the valence-band top, and states are counted down to −12 eV, or −17 for Rb 4p, La 5d, Pu 6d and Se 4p. A shell may have gaps between its marks, so its centre is a mean and needn't be a level. Weight in a distant band can pull a mark far out, and the centre too.", "In reality the 5f states of Pu are much changed by spin–orbit coupling and by correlation, which are left out, so their figures are only a rough guide.", "The shares of the highest filled and the lowest empty state are means over any states that are degenerate with them. Those within 0.3 eV can differ, since a flatter band nearby can outweigh that state.", "The rest of the states lies in shells that aren't named, such as most elements' outer s, or in no orbital, as between the atoms. Most metals' empty p shells aren't projected on, so their neighbours' counts and shares take in part of that weight.", "The d shells of La and Pu are wide enough to take in part of the neighbours' states, so their weight in the filled states can be too high.", "The f shell of La is empty in the free atom, so its count is mixed in from other states, and its weight in the filled states depends much on the projection.", "These states are calculated without spin–orbit coupling, which would split Rb 4p and Se 4p.", "The remaining notes are on the crystal's structure and ground state.", "A partly filled 5f shell has several states in r²SCAN, and a calculation can end in one that is up to 0.1 eV per atom above the lowest, with another gap and another ranking of the magnetic orders.", "r²SCAN puts the filled 5f levels of plutonium too high and the empty ones too low, so the real gap may be much wider than r²SCAN's.", "r²SCAN+rVV10 can choose the wrong magnetic order, or give one to a crystal that really has none."], "caution": "The crystal's structure or ground state is in some doubt; see the notes after the results.", "structure": {"cell": {"a": 8.748, "c": 23.889}, "sites": [["Rb", "9d", 0.5, 0, 0.5], ["La", "9e", 0.5, 0, 0], ["Pu", "3a", 0, 0, 0], ["Se", "6c", 0, 0, 0.265], ["Se", "18h", 0.158, 0.842, 0.0648]], "relaxed_in": "r²SCAN+rVV10", "starting_structure": "a calculated one from the Alexandria database"}, "values": {"filled_shells": {"Rb 4p": {"electrons_per_atom": 6.0, "centre_eV": -10.23, "lower_mark_eV": -10.6, "upper_mark_eV": -10.1}, "La 5d": {"electrons_per_atom": 1.7, "centre_eV": null, "lower_mark_eV": null, "upper_mark_eV": -0.9}, "La 4f": {"electrons_per_atom": 0.2, "centre_eV": -0.8, "lower_mark_eV": -3.4, "upper_mark_eV": -0.3}, "Pu 6d": {"electrons_per_atom": 2.4, "centre_eV": null, "lower_mark_eV": null, "upper_mark_eV": -1.3}, "Pu 5f": {"electrons_per_atom": 5.0, "centre_eV": -1.15, "lower_mark_eV": -1.8, "upper_mark_eV": -0.2}, "Se 4p": {"electrons_per_atom": 4.8, "centre_eV": -1.3, "lower_mark_eV": -2.3, "upper_mark_eV": -0.5}}, "shares_within_0.3_eV_of_the_valence_band_top_percent": {"Se 4p": 57, "Pu 5f": 35, "La 5d": 2, "La 4f": 2, "the rest": 3}, "shares_within_0.3_eV_of_the_conduction_band_bottom_percent": {"Pu 5f": 79, "Se 4p": 15, "La 5d": 3, "La 4f": 1, "the rest": 2}, "shares_of_the_highest_filled_state_percent": {"Se 4p": 63, "Pu 5f": 31, "La 4f": 3, "La 5d": 2, "the rest": 2}, "shares_of_the_lowest_empty_state_percent": {"Pu 5f": 83, "Se 4p": 12, "La 5d": 2, "La 4f": 1, "the rest": 2}}, "ground_state": {"method": "r²SCAN+rVV10", "program": "our DFT code", "energy_above_hull_meV_per_atom": 43, "magnetic_order": "antiferromagnetic", "kind_of_order_is_decided_in_this_method": false}, "notes_on_the_results": {"notes": ["Part of La 5d lies far down, among the s bands, which pull its lower mark down to −10.3 eV, and can pull its centre too, which comes out at −2.38 eV, so neither is given as a value.", "Part of Pu 6d lies far down, among the s bands, which pull its lower mark down to −11.5 eV, and can pull its centre too, which comes out at −3.55 eV, so neither is given as a value.", "The highest energy at which Rb 4p holds most of the states is −9.92 eV, and the next band begins 7.10 eV above that.", "The remaining notes are on the crystal's structure and ground state.", "The ground state's moments on plutonium are the spins alone, without the orbital moments that spin–orbit coupling brings. The real moments on plutonium, and their order, may be quite different, or they may vanish.", "The magnetic order is undecided, since the lowest states are too close to rank with confidence.", "The gap depends on the order: in r²SCAN+rVV10 and on the same k-points, another state, with a net moment of 4.0 μB per formula unit, has a gap that is 0.11 eV narrower."]}, "run_times": {"this_property": ["Our DFT code, r²SCAN+rVV10 single point with density of states (30 atoms, 48 k-points, 256-point k-mesh for the density of states, spin-polarised): 14 min on 16 vCPUs (Intel Xeon)."]}}